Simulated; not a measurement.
{"material": "Pm-3m YZn(110) on Im-3m Cr(110)", "family": "joints between two conductors", "design": {"substrate": "Cr", "film": "YZn", "fit": 1}, "method": "One abrupt interface between two stoichiometric slabs in vacuum, at 0 K, with the film strained to the substrate. Indices are on the axes of each space group's standard setting. Each crystal was relaxed beforehand in r²SCAN+rVV10 in VASP. The learned potential PET-MAD ranked its faces and endings, and with D3 chose the arrangement, and but for magnetic metals and some other magnets set the film's thinning and inner displacements and each slab's far face, which DFT holds as they are. r²SCAN+rVV10 in our DFT code (PAW, 480 eV, dipole correction) relaxed up to 6 Å on each side of the interface, and the same atoms of each slab alone, for up to three pairs of endings. The values are those of the pair with the highest work of separation less the cost of its two cuts, which is the potential's less what the bare slabs gain in DFT.", "check_against_measurements": {"summary": "The works were compared with published values for 30 pairs. The 6 pairs of solid elements, whose values rest on estimated surface energies, were 0.27 J/m² off (root mean square), but the 24 of a metal on a carbide, nitride or boride, mostly measured as liquid drops and then raised by 28% (the median by which the solid metals' calculated surface energies exceed their liquids' measured surface tensions), were 1.3 J/m² too high on average, and their differences hardly beat predicting none (1.15 against 1.26 J/m²). The work functions of 41 faces, nearly all of elements, were 0.31 eV off, and 0.11 eV too low on average. Works between other compounds, and the distance, are unchecked. About a fifth of the library was added after this comparison: most of its magnets, ordered alloys and semimetals, every crystal of over 24 atoms, and those with Pr, Nd or a noble gas.", "properties": {"work of separation": {"bar": "missed, with an error in a change of 1.18 J/m², against a bar of 0.45 and 1.44 for predicting no change", "least_change_taken_as_resolved": "1.45 J/m²"}, "contact potential": {"bar": "missed, with an error in a change of 0.41 eV, against a bar of 0.30 and 0.82 for predicting no change", "least_change_taken_as_resolved": "0.45 eV"}}}, "warnings": ["r²SCAN makes chromium's moments several times too large, and its real order is a spin-density wave, so these values needn't be real chromium's.", "Chromium's calculated lattice constant is 2.3% over the measured one, so the strains aren't real chromium's.", "Nothing tests how far the two crystals would react in time, or whether this interface could be grown. Other faces, endings or oxygen contents can give very different values."], "substrate": {"formula": "Cr", "space_group": "Im-3m", "lattice_lengths_A": [2.951, 2.951, 2.951], "face": "(110)", "cells_in_the_ending": 1, "outer_planes_before_relaxing": "Cr₂, Cr₂ at 2.1 Å", "space_group_note": "The group is that without the spins. The cell was relaxed in a magnetic order of lower symmetry.", "bare_work_function_eV": 4.78}, "film": {"formula": "YZn", "space_group": "Pm-3m", "lattice_lengths_A": [3.553, 3.553, 3.553], "face": "(110)", "cells_in_the_ending": 1, "outer_planes_before_relaxing": "YZn, YZn at 2.5 Å", "on_the_relaxed_bare_face": "each element's outermost atom lies at a depth of 0.0 Å for Y and 0.0 Å for Zn", "note": "The lattice lengths are the unstrained crystal's, and the bare levels the strained film's.", "bare_work_function_eV": 3.74}, "fit": "2 cells of YZn(110) on 3 of Cr(110), with [1-10] along [1-11], in 36.9 Å² and 56 atoms; the film is strained by +1.7% and +1.7% in the plane and −1.2% along its normal", "values": {"work_of_separation_J_per_m2": 3.32, "shortest_distance_across_A": 2.61, "contact_potential_eV": -1.05}, "standard_errors": {}, "definitions": {"work_of_separation_J_per_m2": "The energy to part the interface into two relaxed slabs, with the film still strained.", "shortest_distance_across_A": "The shortest distance between an atom of the substrate and one of the film.", "contact_potential_eV": "The film's work function less the substrate's, on the bare faces that join."}, "search": ["the learned potential PET-MAD, with D3's dispersion, relaxed 32 placings, and has a work of separation of 3.30 J/m² for this one", "Cr ends, before relaxing and in one cell of its face, in Cr₂, Cr₂ at 2.1 Å", "YZn ends, before relaxing and in one cell of its face, in YZn, YZn at 2.5 Å", "the potential has no spin, and was given V in place of Cr", "in the search, magnetic Cr kept its bulk's structure throughout"], "other_endings": [], "bonding": "shortest distance across 2.61 Å (Zn–Cr, the film's atom first); contacts within 1.17 times their covalent radii and 0.7 Å of both atoms' shortest: Zn–Cr 16.2 per nm² at 2.61–2.90 Å, Y–Cr 13.5 per nm² at 2.71–3.21 Å", "magnetism": ["bulk Cr is antiferromagnetic, with 2.7 µB on Cr, which came lowest from 3 collinear starts in VASP's r²SCAN before it was relaxed, by 293 meV for each magnetic atom; longer and non-collinear orders weren't tried, and the real crystal's may differ", "in our DFT code's spheres, which differ from VASP's, its magnetic atoms nearest the interface have 2.7 to 2.9 µB on Cr, against 3.0 µB on Cr at the bare face; inside the slab they have 2.5 µB on Cr", "Cr's cells are counted as magnetic ones, and its slab's moments needn't cancel", "with spins started as in the bulk, the joined cell has 1.7 µB, and its parts 0.0"], "moments_of_the_structures_atoms_bohr_magnetons": [3.02, -3.01, 2.53, -2.53, 2.5, -2.5, 2.5, -2.49, 2.55, -2.38, 2.7, -2.85, 3.02, -3.01, 2.53, -2.53, 2.5, -2.5, 2.49, -2.49, 2.51, -2.38, 2.89, -2.78, 3.02, -3.02, 2.53, -2.53, 2.5, -2.49, 2.49, -2.49, 2.55, -2.51, 2.88, -2.78, 0.16, 0.04, 0.02, -0.01, -0.01, 0.01, 0.0, 0.0, -0.04, 0.02, 0.15, 0.04, 0.01, -0.01, 0.01, 0.01, 0.03, 0.0, 0.04, 0.02], "structure": {"cell_A": [[2.951, 4.173, 0.0], [-5.902, 4.173, 0.0], [0.0, 0.0, 35.84]], "symbols": "Cr Cr Cr Cr Cr Cr Cr Cr Cr Cr Cr Cr Cr Cr Cr Cr Cr Cr Cr Cr Cr Cr Cr Cr Cr Cr Cr Cr Cr Cr Cr Cr Cr Cr Cr Cr Y Zn Y Zn Y Zn Y Zn Y Zn Y Zn Y Zn Y Zn Y Zn Y Zn", "substrate_atoms": 36, "positions_from_the_learned_potential_A": [[-2.95, 6.26, 6.52], [-1.48, 4.17, 6.52], [-2.95, 4.17, 8.61], [-1.48, 6.26, 8.61], [-2.95, 6.26, 10.7], [-1.48, 4.17, 10.7], [-2.95, 4.17, 12.78], [-1.48, 6.26, 12.78], [-2.95, 6.26, 14.87], [-1.48, 4.17, 14.87], [-2.95, 4.17, 16.96], [-1.48, 6.26, 16.96], [0.0, 2.09, 6.52], [-4.43, 4.17, 6.52], [0.0, 0.0, 8.61], [1.48, 2.09, 8.61], [0.0, 2.09, 10.7], [-4.43, 4.17, 10.7], [0.0, 0.0, 12.78], [1.48, 2.09, 12.78], [0.0, 2.09, 14.87], [-4.43, 4.17, 14.87], [0.0, 0.0, 16.96], [1.48, 2.09, 16.96], [0.0, 6.26, 6.52], [1.48, 4.17, 6.52], [0.0, 4.17, 8.61], [-1.48, 2.09, 8.61], [0.0, 6.26, 10.7], [1.48, 4.17, 10.7], [0.0, 4.17, 12.78], [-1.48, 2.09, 12.78], [0.0, 6.26, 14.87], [1.48, 4.17, 14.87], [0.0, 4.17, 16.96], [-1.48, 2.09, 16.96], [0.0, 2.07, 29.32], [0.0, 5.2, 29.29], [1.48, 4.15, 26.87], [-1.47, 3.11, 26.91], [0.01, 2.07, 24.41], [0.01, 5.2, 24.41], [1.47, 4.16, 21.85], [-1.45, 3.09, 22.01], [0.01, 2.07, 19.5], [-0.05, 5.39, 19.28], [-2.95, 4.16, 29.32], [-2.95, 7.29, 29.29], [-1.47, 6.24, 26.87], [-4.42, 5.2, 26.91], [-2.95, 4.16, 24.41], [-2.95, 7.29, 24.41], [-1.48, 6.25, 21.94], [-4.44, 5.23, 22.01], [-2.94, 4.16, 19.63], [-2.88, 7.11, 19.28]], "relaxed_positions_A": [[-2.95, 6.26, 6.52], [-1.48, 4.17, 6.52], [-2.95, 4.17, 8.61], [-1.48, 6.26, 8.61], [-2.95, 6.26, 10.7], [-1.48, 4.17, 10.7], [-2.95, 4.17, 12.78], [-1.48, 6.26, 12.78], [-2.94, 6.28, 14.87], [-1.46, 4.17, 14.86], [-2.95, 4.17, 16.79], [-1.47, 6.26, 17.07], [0.0, 2.09, 6.52], [-4.43, 4.17, 6.52], [0.0, 0.0, 8.61], [1.48, 2.09, 8.61], [0.0, 2.09, 10.7], [-4.43, 4.17, 10.7], [-0.0, 0.0, 12.78], [1.48, 2.09, 12.78], [0.0, 2.09, 14.88], [-4.44, 4.17, 14.86], [0.02, 0.04, 16.99], [1.53, 2.09, 16.99], [0.0, 6.26, 6.52], [1.48, 4.17, 6.52], [0.0, 4.17, 8.61], [-1.48, 2.09, 8.61], [0.0, 6.26, 10.7], [1.48, 4.17, 10.7], [0.0, 4.17, 12.78], [-1.48, 2.09, 12.78], [-0.01, 6.24, 14.87], [1.48, 4.17, 14.88], [-0.02, 4.13, 16.99], [-1.53, 2.09, 16.99], [0.0, 2.08, 29.34], [0.0, 5.2, 29.31], [1.48, 4.16, 26.89], [-1.47, 3.12, 26.93], [0.0, 2.08, 24.43], [0.0, 5.2, 24.43], [1.48, 4.16, 21.91], [-1.46, 3.1, 21.99], [0.01, 2.08, 19.46], [-0.07, 5.35, 19.3], [-2.95, 4.16, 29.34], [-2.95, 7.29, 29.31], [-1.47, 6.25, 26.89], [-4.42, 5.21, 26.93], [-2.95, 4.16, 24.43], [-2.95, 7.29, 24.43], [-1.47, 6.25, 21.91], [-4.44, 5.22, 21.99], [-2.94, 4.16, 19.5], [-2.87, 7.15, 19.3]], "largest_force_eV_per_A": 0.044}, "run_times": ["structure search with the learned potential PET-MAD and D3 (56 atoms): 71 s on 16 vCPUs (AMD EPYC).", "r²SCAN+rVV10 relaxation of a slab in our DFT code, 3 runs (20 to 56 atoms): 30 to 687 s each on 16 vCPUs (AMD EPYC, Intel Xeon).", "r²SCAN+rVV10 single point of a slab in our DFT code, 3 runs (20 to 56 atoms): 35 to 566 s each on 16 vCPUs (Intel Xeon)."]}